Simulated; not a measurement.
{"subject": "Diffusion of one Cu adatom on Co(0001) with Ta in a quarter of its top layer", "series": ["Adatoms on Co(0001) with Ta in a quarter of its top layer, in which the adatom changes", "Cu adatoms on Co(0001), with a solute in a quarter of its top layer, in which the solute changes"], "substrate": "The cell has Co₆₀Ta₄ and one adatom, in 10.06 × 10.06 Å at 60°, and is 22.0 Å high. It was cut from the hcp crystal (a = 2.516 Å in RPBE, and r²SCAN+rVV10's c/a of 1.626), with close-packed rows along x, and its lowest 32 atoms are held. The added element's arrangement is a chosen model, p(2×2), and wasn't compared with others, such as mixed, clustered or misfitted ones. In RPBE the slab's moments of over 0.3 μB are of both signs. The clean slab was relaxed in each semilocal method, also from one random shake, which found nothing lower by over 0.02 eV. No other reconstruction was tried, whatever the real face does.", "method": {"RPBE": "Plane-wave PAW in the DFT code, with a cutoff of 420 eV (the middle of a smooth one), 3 × 3 k-points centred on Γ, Gaussian smearing of 0.15 eV extrapolated to zero, and a dipole correction. Spin is collinear, with a free moment. Each site and saddle is converged to 0.03 eV/Å on DFT's own forces, and each saddle's DFT curvature along its path is negative or nearly zero, unless a doubt says otherwise. Forces had an SCF tolerance of 1e-6 eV an atom, which is looser than the default. Each energy had the default, and the program's search for lower electronic states. In a magnetic slab that search keeps the order of the slab's moments.", "r²SCAN+rVV10": "Converged in the same way at its own lattice constant (-2.1%), with a cutoff of 510 eV. RPBE's points didn't give its barriers, so it had a search of its own, from those paths.", "search": "The learned potential PET-OMat-S v1.0.0, corrected to this case's 14 RPBE points, proposed the structures. From 10 unlike places it found 2 sites and traced 1 path between sites, and 5 exchanges with one surface atom, of which DFT followed the lowest if it came within about 0.6 eV of the hops. Every energy here is DFT's, but which sites a saddle joins, and the stability of each point in other directions, rest on that corrected potential. An exchange that DFT didn't follow can still end far below the adatom's lowest site.", "left_out": "The energies have no zero-point or thermal part, and no spin–orbit coupling. The cell is neutral, and the surface has no defects but those named."}, "known_errors": ["No measurement on a strained, capped, alloyed or partly covered metal was compared. Against 87 measured barriers on flat faces, mostly of metals, r²SCAN+rVV10's median error is 26% (0.08 eV), more often too high than too low, which misses our mark of 20%. Between cases that share an adatom or a substrate and differ by over 0.1 eV, it has the right order in 169 of 186 pairs, with a mean error of 47% of the mean difference. The measurements have errors too, and those of different laboratories sometimes differ severalfold. On the 67 that all three have, the median errors are 25% in r²SCAN+rVV10, 26% in PBEsol and 19% in RPBE.", "Against 26 measured adsorption energies of metal atoms, nearly all on metals, r²SCAN+rVV10's median error is 26% (0.53 eV; always guessing the measured median gives 15%), and it binds too strongly in 21. That misses our mark of 10%.", "A harder search from other starts, begun on another potential, was made for 24 random cases of this sort. It changed none of 31 barriers by over 0.03 eV, and 2 more had a value in only one of the searches. Rearranged structures are only met by chance, and it met one over 0.1 eV below the usual search's lowest in 1 of those cases. In one its lowest site was 1.6 eV (20%) higher.", "In 15 random cases on flat metals, two more layers with a finer k-mesh and more vacuum changed barriers by a mean of 0.01 eV (2% of their mean size) and at most 0.03 eV, and adsorption energies by a mean of 0.04 eV (1% or less of their mean size) and at most 0.14 eV. In 1 case the larger cell gave no barrier. In one more the two cells' lowest sites were unlike structures, 2.8 eV apart.", "In 11 random cases on flat metals, a wider cell changed barriers by a mean of 0.01 eV (3% of their mean size) and at most 0.07 eV, and adsorption energies by a mean of 0.04 eV (1% of their mean size) and at most 0.11 eV. In one more the two cells' lowest sites were unlike structures, 1.1 eV apart."], "meanings": "An adsorption energy is from the clean slab and the free atom, and is negative where the atom binds. A barrier for hopping is the highest saddle on the lowest route that was found from the adatom's lowest site to a copy of it, less that site's energy. A structure counts as rearranged, and not as a site, if an atom of the slab has left its place, or if the adatom lies over 2 Å below where it would touch the slab from above (by covalent radii).", "energies_eV": {"barrier for hopping, in the easiest direction": {"RPBE": 0.382, "r²SCAN+rVV10": 0.491}, "adsorption energy": {"RPBE": -2.971, "r²SCAN+rVV10": -3.836}}, "rates_per_second": {"about": "At 25, 100, 250 and 400 °C, for crossing one copy of that saddle from the site that its barrier counts from, by transition-state theory with no tunnelling or recrossing. Every method takes RPBE's prefactors, which treat the adatom alone, on a held slab, as a quantum harmonic oscillator. The prefactors haven't been checked against measurements, and an error of 0.1 eV in a barrier changes a rate 49-fold at 25 °C and 5.6-fold at 400 °C.", "hopping, in the easiest direction": {"prefactor": "2.0e12, 2.0e12, 2.0e12, 2.0e12 (from vibrations of 2.2, 2.2 and 5.4 THz at the site, and 2.3 and 5.6 THz across the saddle)", "RPBE": "6.9e5, 1.4e7, 4.1e8, 2.7e9", "r²SCAN+rVV10": "9.9e3, 4.6e5, 3.7e7, 4.1e8"}}, "routes_in_RPBE": {"barrier for hopping, in the easiest direction": "Routes of this height span the whole plane. On the corrected potential one of them has 2 moves, of 2.9 and 2.9 Å, and advances by (2.5, -4.3) Å."}, "sites_and_saddles_in_RPBE": {"lowest site": {"place": "an fcc hollow (above no atom of the second layer)", "nearest_neighbours_A": "1 Co at 2.43, 2 Co at 2.44, 2 Ta at 3.36, 1 Ta at 3.37", "height_over_the_clean_slab's_outermost_atom_A": 1.75, "most_displaced_atom_of_the_slab": "Co, by 0.03 Å", "adatom's_Bader_charge_e": -0.04, "adatom's_Hirshfeld_moment_muB_along_the_top_layer's": 0.05, "change_in_the_work_function_eV": -0.33, "atoms_around_the_adatom_A": "Cu 0.00 0.00 0.00; Co 1.28 0.74 -1.93; Co -0.01 -1.49 -1.93; Co -1.29 0.74 -1.93; Ta 2.49 -1.45 -1.73; Ta -0.01 2.88 -1.73; Ta -2.50 -1.45 -1.73"}, "saddle of the hop": {"energy_over_the_lowest_site_eV": 0.382, "place": "0.6 Å from a bridge", "nearest_neighbours_A": "1 Co at 2.29, 1 Ta at 2.68", "height_over_the_clean_slab's_outermost_atom_A": 1.9, "most_displaced_atom_of_the_slab": "Co, by 0.10 Å", "adatom's_Bader_charge_e": -0.06, "adatom's_Hirshfeld_moment_muB_along_the_top_layer's": 0.0, "change_in_the_work_function_eV": -0.38, "adatom's_rough_share_of_the_motion_along_the_path": 0.97, "atoms_around_the_adatom_A": "Cu 0.00 0.00 0.00; Co -0.37 0.58 -2.18; Ta 0.92 -1.64 -1.90; Co 2.15 0.56 -2.03; Co -1.60 -1.61 -2.02; Co 0.92 2.74 -2.08; Co -2.88 0.55 -2.08; Ta -1.60 2.72 -1.91"}, "other site 1": {"energy_over_the_lowest_site_eV": 0.001, "place": "an hcp hollow (above an atom of the second layer)", "nearest_neighbours_A": "3 Co at 2.43, 3 Ta at 3.36", "height_over_the_clean_slab's_outermost_atom_A": 1.73, "most_displaced_atom_of_the_slab": "Co, by 0.03 Å", "adatom's_Bader_charge_e": -0.03, "adatom's_Hirshfeld_moment_muB_along_the_top_layer's": 0.05, "change_in_the_work_function_eV": -0.33, "atoms_around_the_adatom_A": "Cu 0.00 0.00 0.00; Co 0.00 1.48 -1.92; Co 1.28 -0.74 -1.92; Co -1.28 -0.74 -1.92; Ta 2.50 1.44 -1.71; Ta -2.50 1.44 -1.71; Ta 0.00 -2.89 -1.71; Co 0.00 0.00 -3.90"}}, "in_the_other_searches": {"r²SCAN+rVV10": {"lowest site": {"place": "an hcp hollow (above an atom of the second layer)", "nearest_neighbours_A": "3 Co at 2.36, 3 Ta at 3.25", "size_of_the_adatom's_moment_muB": 0.06}, "saddle of the easiest hop": {"place": "0.5 Å from the site atop an atom", "nearest_neighbours_A": "1 Co at 2.22, 1 Ta at 2.64", "size_of_the_adatom's_moment_muB": 0.01}}}, "clean_surface": {"work_function_eV": {"RPBE": 4.64, "r²SCAN+rVV10": 4.91}, "top_layer's_d_band_centre_from_the_Fermi_level_eV": {"RPBE": {"Co": -1.3, "Ta": 0.14}}, "largest_Hirshfeld_moment_of_an_atom_muB": {"RPBE": 1.79, "r²SCAN+rVV10": 1.85}}, "free_atom": {"moment_muB": {"RPBE": 1.0, "r²SCAN+rVV10": 1.0}}, "run_times": ["r²SCAN+rVV10 relaxation of a bulk metal in the DFT code (2 atoms): 14 s on 8 vCPUs (AMD EPYC).", "r²SCAN+rVV10 relaxation of a clean slab (64 atoms): 362 s on 16 vCPUs (AMD EPYC).", "RPBE relaxation of a bulk metal in the DFT code (2 atoms): 13 s on 8 vCPUs (AMD EPYC).", "RPBE relaxation of a clean slab, 2 runs (64 atoms): 44 to 404 s each on 16 vCPUs (AMD EPYC, Intel Xeon).", "search for sites and paths on the learned potential PET-OMat-S v1.0.0 (65 atoms): 211 s on 8 vCPUs (AMD EPYC).", "RPBE single points that steer the search in the DFT code, 4 runs (65 atoms): 133 to 292 s each on 16 vCPUs (AMD EPYC, Intel Xeon, Intel Xeon Platinum 8488C).", "search for sites and paths on the learned potential PET-OMat-S v1.0.0, corrected to the DFT points so far, 4 runs (65 atoms): 140 to 257 s each on 8 vCPUs (AMD EPYC, Intel Xeon).", "RPBE points that settle a minimum, and its search for lower states, in the DFT code, 2 runs (65 atoms): 263 to 455 s each on 16 vCPUs (Intel Xeon, Intel Xeon 6975P-C).", "RPBE points that settle a saddle, and its search for lower states, in the DFT code (65 atoms): 476 s on 16 vCPUs (Intel Xeon).", "RPBE single point of a clean slab, with the search for lower states, in the DFT code (64 atoms): 175 s on 16 vCPUs (AMD EPYC).", "RPBE states of a free atom in the DFT code (1 atoms): 11 s on 8 vCPUs (AMD EPYC).", "RPBE single points for the adatom's vibrations in the DFT code, 2 runs (65 atoms): 364 to 462 s each on 16 vCPUs (Intel Xeon).", "r²SCAN+rVV10 single point of a clean slab, with the search for lower states, in the DFT code (64 atoms): 696 s on 16 vCPUs (Intel Xeon).", "r²SCAN+rVV10 states of a free atom in the DFT code (1 atoms): 30 s on 8 vCPUs (AMD EPYC).", "r²SCAN+rVV10 points that settle a minimum, and its search for lower states, in the DFT code, 2 runs (65 atoms): 537 to 731 s each on 16 vCPUs (Intel Xeon).", "r²SCAN+rVV10 points that settle a saddle, and its search for lower states, in the DFT code (65 atoms): 1,614 s on 16 vCPUs (Intel Xeon).", "r²SCAN+rVV10 single points that steer the search in the DFT code, 2 runs (65 atoms): 161 to 365 s each on 16 vCPUs (AMD EPYC, Intel Xeon)."]}